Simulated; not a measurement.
{"formula": "MgNi2In", "space_group": "Fm-3m", "property": "vacancy", "of": {"defect": "In vacancy", "ends_as": "Ni on In's site beside a vacancy of Ni", "charge": 0}, "method": {"name": "r²SCAN supercell, relaxed in a fixed cell", "program": "dft", "known_error": "In 25 pure metals the vacancy's energy was 0.3 eV from the measured one on average and up to 1.1 eV off; no alloy or metallic compound was checked, and of magnetic compounds only two oxides, whose O vacancies were 0.3 and 0.9 eV too high."}, "notes": ["It is in a supercell of 64 atoms that repeats every 10.6 Å.", "In the compound the chemical potential of In is at most its element's, and wherever it is lower, the vacancy costs less by as much."], "caution": "Some of these results are doubtful; see the notes after them.", "structure": {"cell": {"a": 6.118}, "sites": [["Mg", "4a", 0, 0, 0], ["Ni", "8c", 0.25, 0.25, 0.25], ["In", "4b", 0.5, 0.5, 0.5]], "relaxed_in": "r²SCAN", "starting_structure": "a calculated one from the Materials Project"}, "values": {"formation_energy_with_its_atom_put_in_its_element_eV": 1.47, "the_same_with_no_atom_moved_eV": 3.33, "element_as": "tetragonal In (space group I4/mmm)", "change_of_net_moment_muB": 0.0}, "ground_state": {"method": "r²SCAN", "program": "dft", "energy_above_hull_meV_per_atom": 15, "magnetic_order": "none"}, "notes_on_the_results": {"notes": ["The energy with no atom moved is rough, since it adds the gain by relaxing as found on the relaxation's coarser k-points.", "Relaxing moves the nearest atoms: 8 Ni by 0.04 to 2.59 Å inwards; 6 Mg by up to 0.15 Å inwards. One Ni atom moves into the empty site and leaves its own, so the defect is an antisite beside a vacancy of Ni. The distances that shorten by 0.4 Å or more, to under 3.6 Å, are 1 Ni–Ni from 5.30 to 2.45 Å, 3 Ni–Ni from 4.33 to 2.47 Å, 3 Ni–Ni from 3.06 to 2.59 Å and 3 Mg–Ni from 5.07 to 3.09 Å.", "The final run's finer k-points raised the vacancy's energy by 0.23 eV, which is included. A learned potential (PET-OMat) gave DFT its first guess. It also pushed the atoms around this vacancy to look for other minima, and the lowest that it reached in that way led DFT to the form that counts. Such a search can miss a still lower one. Also relaxed: the same site from the undistorted crystal, 1.65 eV higher (its largest move is Ni's 0.36 Å and its shortest new contact is Ni–Ni at 2.65 Å). That comparison is only on the relaxation's coarser k-points."]}, "run_times": {"this_property": ["The learned potential PET-OMat, relaxations of a supercell with a vacancy (63 atoms, 1 defect position): 49 s on 16 vCPUs (AMD EPYC).", "r²SCAN relaxation in a fixed cell, 3 runs (3×3×3 k-mesh): from 21 s (63 atoms, 9 steps) to 58 s (64 atoms, 4 steps) on 16 vCPUs, summing to 2.0 min.", "r²SCAN single point, 6 runs (63 atoms): from 8 s (3×3×3 k-mesh) to 3.7 min (6×6×6 k-mesh) on 16 vCPUs, summing to 9.7 min.", "r²SCAN single point, 2 runs (4 atoms): 4 s (432 k-points) and 7 s (3,456 k-points) on 4 vCPUs (Intel Xeon).", "Together these used 3.4 vCPU-hours.", "Its runs, timed or not, include those on the perfect crystal, but not any shared ones behind its element's energy."]}}